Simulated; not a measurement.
{"step": "Mo(N(CH3)2)3(NH2)* → Mo(N(CH3)2)3(NH)* + H*", "face": "β-Mo₂N(001)", "about": "Part of a network of reactions for the thermal atomic layer deposition of Mo2N on itself. The slab was cut from the crystal at rev-vdW-DF2's lattice (a = 4.244, c = 7.987 Å), and is 10.3 Å thick, with its lowest 67% of atoms held and Mo and N outermost. In rev-vdW-DF2 it had the lowest surface energy of 12 endings with the film's own formula, of 8 low-index faces that aren't polar, each in its smallest cell. In rev-vdW-DF2's tests of this slab with Cl, CO and an adatom, a finer k-mesh than the energies' moved an energy of adsorption by up to 0.03 eV (1.3%), a wider cell (where the site was the same) by 0.01 eV (0.4%), and more held layers by 0.01 eV (0.6%), where the percentages are of those energies' mean size. In rev-vdW-DF2 3.5% of the bulk crystal's phonon modes are imaginary, down to 125i cm⁻¹, so it may distort, though this slab didn't. By that functional's static energies this ending would take up more N wherever the film is stable, so a lone fragment here binds to a face that would probably be partly covered. Vibrations are taken on a rigid slab, so by the reduced mass the stretch of a bond to one of its N, other than H's, can be a quarter or more too low. The film is taken to be this form of the crystal, though it may grow in another, or be amorphous.", "method": "Plane-wave PAW DFT in our DFT code. rev-vdW-DF2 made the structures and vibrations, from starts that learned potentials proposed, and r²SCAN+rVV10, optB88-vdW and RPBE are single points on those structures. optB88-vdW is close kin to rev-vdW-DF2, so their agreement shows little, and RPBE has no dispersion, so it binds large fragments too weakly. A star marks what is adsorbed. Each fragment is alone in its cell on a clean face, where a film that grows is crowded and rough. Energies are electronic, with no zero-point energy unless they say so. The slab is Mo108N54, with its lowest 108 atoms held, in a cell of 1.62 nm² by 30 Å, with a dipole correction. Its k-mesh is 2×2 shifted for structures and 2×2 shifted for energies, which are extrapolated from a Gaussian smearing of 0.2 eV. Each energy had a search for lower electronic states. rev-vdW-DF2's also tested for a magnet, and the other methods have spin only where it found one. Wavenumbers are with the slab held still, so by the reduced mass the stretch of a bond to one of its atoms is too low, by up to about half where that atom is much the lighter. Reactants and products are each at their lowest found, and apart, from runs that aren't among those timed here. Atoms count as bonded within 1.22 times the sum of their covalent radii plus 0.1 Å, and hollows of different stacking aren't told apart.", "search": "The learned potential PET-MAD began 18 scans and 40 guesses with the bonds half made, and refined the lowest, which it also tried at 24 other places. Another learned potential climbed from 32 copies of the lowest tops. DFT tried 2 of the lowest paths, and a lower one may exist. Moves between sites and conformers are taken to be faster than the step. One calculator jumped between all these structures, which is the likely cause of any warning on its trajectory's energy.", "known_errors": ["Against 15 barriers of small molecules on Ru, Rh, Ir and NiAl, derived from measurements (three are those of functionals that match molecular beams, one of them RPBE), the mean absolute error was 0.41 eV (46% of the mean size) in rev-vdW-DF2, 0.50 (55%) in r²SCAN+rVV10, 0.35 (39%) in optB88-vdW and 0.16 (18%) in RPBE. On average rev-vdW-DF2 put the 7 from the gas 0.56 eV (77%) too low, the 5 splittings on the surface 0.29 eV (31%) too low and the 3 recombinations 0.28 eV (22%) too high. In rev-vdW-DF2, 29 differences between them of over 0.2 eV (0.87 on average) were 58% off, and 86% had the right sign. So rev-vdW-DF2 missed our pass mark (0.2 eV and 25%, with differences under 50% off and 85% right in sign). RPBE met it. Trends between faces are barely tested. No measured case had a halogen, a precursor or a large ligand, or was on Mo or a silicide.", "In all 26 whole reactions that were checked against tabulated enthalpies (of metal halides, carbonyls and RuO₄), all four methods put the way from the gaseous precursor to the film too far uphill, by a mean 1.6 to 1.9 eV a molecule (47% to 57% of the mean size). Their spread doesn't show this error, and how it's shared among the steps is unknown.", "A random 162 steps were searched again on PET-MAD alone, about three times as hard and from another seed. In rev-vdW-DF2 its top was over 0.1 eV lower (about 14% of a typical barrier) in 24, and that much higher in 11. Only 10 of the lower ones were converged saddles that lead to the products, and those were at most 0.5 eV lower.", "As a test of the program alone, VASP made r²SCAN+rVV10 single points on the same structures for 1099 steps of smaller fragments without spin. Its barriers differed from our DFT code's by a mean 0.004 eV (0.6% of their mean size), and by at most 0.03."], "outcome": "The top is a saddle that was converged on DFT's forces, with a negative curvature along its mode. DFT relaxations from its two sides gave the structures before and after it. Those could stop at 0.05 eV/Å, so either may be a shelf and no true minimum.", "top_above_the_reactants_eV": {"rev-vdW-DF2": 0.89, "r²SCAN+rVV10": 0.93, "optB88-vdW": 0.93, "RPBE": 0.94, "range": "0.05 eV, 5% of their mean size (0.04 eV without RPBE)"}, "reaction_energy_eV": {"rev-vdW-DF2": -0.44, "r²SCAN+rVV10": -0.43, "optB88-vdW": -0.39, "RPBE": -0.41, "range": "0.05 eV, 12% of their mean size (0.05 eV without RPBE)", "signs": "agree"}, "rates": {"about": "By transition-state theory, at kT/h over the highest in free energy of the top and the two sides, with no tunnelling, diffusion or count of equivalent paths. Where two fragments meet, a constant is per site, and is to be multiplied by both coverages. The adsorbate's atoms vibrate harmonically on a rigid slab, with imaginary modes and those under 50 cm⁻¹ raised to that, which understates the entropy of what is loosely bound.", "°C": [200, 300, 400], "forward": {"rev-vdW-DF2_zero_point_change_to_the_top_eV": -0.2, "rev-vdW-DF2_prefactor_over_the_top_at_300_°C_per_s": "6.9e+12", "log10_rate_constant_per_s": {"rev-vdW-DF2": [5.4, 6.8, 7.7], "r²SCAN+rVV10": [4.9, 6.4, 7.4], "optB88-vdW": [5.0, 6.4, 7.4], "RPBE": [4.9, 6.3, 7.3], "range": [0.5, 0.5, 0.4], "range_without_RPBE": [0.5, 0.4, 0.3]}}, "backward": {"rev-vdW-DF2_zero_point_change_to_the_top_eV": 0.02, "rev-vdW-DF2_prefactor_over_the_top_at_300_°C_per_s": "5.5e+12", "log10_rate_constant_per_s": {"rev-vdW-DF2": [-1.6, 0.9, 2.7], "r²SCAN+rVV10": [-2.0, 0.6, 2.4], "optB88-vdW": [-1.6, 0.9, 2.7], "RPBE": [-1.9, 0.7, 2.5], "range": [0.4, 0.3, 0.3], "range_without_RPBE": [0.4, 0.3, 0.3]}}}, "in_rev-vdW-DF2": {"apart": {"Mo(N(CH3)2)3(NH2)*": "Mo to 4 Mo; N to 1 Mo (×3)", "Mo(N(CH3)2)3(NH)*": "Mo to 4 Mo; N to 1 Mo (×3)", "H*": "H to 4 Mo"}, "along_the_path": {"before": {"eV_against_the_top_on_the_structures_mesh": -0.91, "parting_N29–H30_Å": 1.02, "bonded": "Mo to 4 Mo; N to 1 Mo (×3)"}, "top": {"eV_against_the_top_on_the_structures_mesh": 0.0, "parting_N29–H30_Å": 1.39, "bonded": "Mo to 4 Mo; N to 1 Mo (×3); H to 1 Mo"}, "after": {"eV_against_the_top_on_the_structures_mesh": -1.29, "parting_N29–H30_Å": 2.93, "bonded": "Mo to 4 Mo; N to 1 Mo (×3); H to 4 Mo"}}, "at_the_top": {"bonds_to_the_slab_Å": {"Mo1–Mo(s)": [2.85, 2.89, 2.95, 2.97], "N6–Mo(s)": [2.17], "N15–Mo(s)": [2.16], "N29–Mo(s)": [2.09], "H30–Mo(s)": [1.9]}, "own_bonds_Å": {"Mo1–N6": 2.25, "C2–N6": 1.47, "N6–C7": 1.47, "Mo1–N15": 2.23, "C11–N15": 1.47, "N15–C16": 1.47, "Mo1–C20": 2.65, "Mo1–N24": 1.97, "C20–N24": 1.45, "N24–C25": 1.44, "Mo1–N29": 1.98}, "bader_charge_e": -0.88, "bader_charges_e": {"Mo1": 1.32, "C2": 0.31, "N6": -1.09, "C7": 0.3, "C11": 0.3, "N15": -1.09, "C16": 0.31, "C20": 0.31, "N24": -1.05, "C25": 0.34, "N29": -1.12}, "work_function_eV": {"clean": 4.16, "with_it": 3.28}, "d_band_centre_of_the_bonded_atoms_when_clean_eV": -0.31, "largest_move_of_a_slab_atom_Å": 0.21, "wavenumbers_cm-1": "1278i 64 71 85 92 114 135 139 149 160 170 195 210 212 229 259 273 276 282 293 304 309 318 322 336 342 366 419 447 458 507 510 513 525 584 670 885 904 913 1004 1004 1021 1031 1038 1058 1059 1093 1100 1101 1110 1113 1149 1184 1186 1225 1361 1362 1375 1380 1384 1388 1389 1401 1413 1416 1419 1424 1426 1429 1438 1439 1440 1444 1457 2802 2806 2812 2815 2825 2847 2880 2882 2888 2890 2897 2904 2919 2951 3041 3058 3062 3065 3372", "structure_Å": "Mo1 0.00 0.00 1.88; C2 1.12 2.90 2.63; H3 2.05 2.43 2.32; H4 1.14 3.97 2.34; H5 1.05 2.88 3.74; N6 -0.05 2.24 2.02; C7 -1.23 2.89 2.61; H8 -2.16 2.46 2.22; H9 -1.23 3.98 2.39; H10 -1.22 2.79 3.72; C11 -1.22 -2.87 2.57; H12 -1.23 -3.95 2.31; H13 -2.14 -2.40 2.20; H14 -1.22 -2.79 3.67; N15 -0.03 -2.23 2.00; C16 1.13 -2.88 2.64; H17 1.14 -3.96 2.40; H18 2.07 -2.43 2.32; H19 1.06 -2.80 3.75; C20 0.83 0.11 4.39; H21 0.99 -0.79 5.02; H22 -0.27 0.19 4.23; H23 1.13 1.01 4.97; N24 1.53 0.02 3.12; C25 2.96 -0.05 3.26; H26 3.36 0.86 3.74; H27 3.26 -0.92 3.89; H28 3.44 -0.16 2.27; N29 -1.98 0.00 1.85; H30 -3.07 -0.61 1.24; H31 -2.55 0.47 2.56; Mo(s) 2.03 0.03 -0.27; Mo(s) -2.09 0.05 -0.24; Mo(s) 0.04 2.08 -0.14; Mo(s) 0.09 -2.01 -0.14"}}, "notes": ["Whatever has over nine atoms other than H is in a wider cell than the rest. Each energy is taken against its own cell's clean slab."], "run_times": ["a search for a fragment's poses with the learned potential PET-MAD (193 atoms): 1,747 s on 16 vCPUs (Intel Xeon).", "a search for a step's saddles with the learned potential PET-MAD (193 atoms): 1,477 s on 16 vCPUs (Intel Xeon).", "rev-vdW-DF2 search for a saddle and its ends in our DFT code, with the learned potential PET-MAD choosing the steps (193 atoms): 5,633 s on 16 vCPUs (Intel Xeon).", "rev-vdW-DF2 relaxation of a slab in our DFT code (162 atoms): 446 s on 16 vCPUs (Intel Xeon).", "rev-vdW-DF2 single point on a slab in our DFT code, with a search for lower electronic states, 3 runs (162 to 193 atoms): 199 to 1,241 s each on 16 vCPUs (AMD EPYC, Intel Xeon).", "r²SCAN+rVV10 single point on a slab in our DFT code, with a search for lower electronic states, 2 runs (162 to 193 atoms): 519 to 1,092 s each on 16 vCPUs (Intel Xeon).", "optB88-vdW single point on a slab in our DFT code, with a search for lower electronic states, 2 runs (162 to 193 atoms): 114 to 121 s each on 16 vCPUs (AMD EPYC).", "RPBE single point on a slab in our DFT code, with a search for lower electronic states, 2 runs (162 to 193 atoms): 101 to 120 s each on 16 vCPUs (AMD EPYC, Intel Xeon).", "searches for saddles and their ends with a learned potential, and not DFT (193 atoms): 27 s on one shared H100.", "rev-vdW-DF2 force constants of an adsorbate by finite differences in our DFT code, 6 runs (193 atoms): 1,625 to 4,221 s each on 16 vCPUs (AMD EPYC, Intel Xeon)."]}